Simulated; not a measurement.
{"formula": "Sr2H2IBr", "space_group": "P4mm", "property": "orbital make-up of the electronic states", "method": {"name": "r²SCAN+rVV10, with Löwdin's projections of the states", "program": "our DFT code", "known_error": "In our tests on 61 crystals, our DFT code and VASP agreed within 0.05 eV on a centre and 1 point on a share nine times in ten, but another choice of orbitals often changes a share by 10 to 60% of itself, and typically moves a centre by 0.1 eV, or by 0.3 for an early metal's d and 0.7 for a metal's p."}, "notes": ["Our DFT code projects the states on free atoms' orbitals, made orthogonal by Löwdin's method, and our own script averages over energy, so counts and shares are approximate.", "A shell's centre is the mean energy of the middle 80% of its filled states, over all its element's atoms, and its marks are the means around their 10% and 90% points. Its count includes its share of the bonds, so a formally empty shell has one too.", "Energies are from the valence-band top, and states are counted down to −12 eV, or −17 for I 5p and Br 4p. A shell may have gaps between its marks, so its centre is a mean and needn't be a level. Weight in a distant band can pull a mark far out, and the centre too.", "The shares of the highest filled and the lowest empty state are means over any states that are degenerate with them. Those within 0.3 eV can differ, since a flatter band nearby can outweigh that state.", "The rest of the states lies in shells that aren't named, such as most elements' outer s, or in no orbital, as between the atoms. Most metals' empty p shells aren't projected on, so their neighbours' counts and shares take in part of that weight.", "The empty d shell of Sr is projected on for the shares, and not for the counts.", "The d shell of Sr is wide enough to take in part of the neighbours' states, so its weight in the filled states can be too high.", "These states are calculated without spin–orbit coupling, which would split Br 4p and I 5p.", "The remaining notes are on the crystal's structure and ground state.", "The gap in r²SCAN+rVV10 is typically 20 to 30% too narrow, by our tests."], "caution": "The crystal's structure or ground state is in some doubt; see the notes after the results.", "values": {"filled_shells": {"H 1s": {"electrons_per_atom": 1.7, "centre_eV": -1.13, "lower_mark_eV": -2.8, "upper_mark_eV": -0.5}, "I 5p": {"electrons_per_atom": 5.7, "centre_eV": -1.6, "lower_mark_eV": -2.9, "upper_mark_eV": -0.7}, "Br 4p": {"electrons_per_atom": 5.8, "centre_eV": -2.25, "lower_mark_eV": -3.2, "upper_mark_eV": -1.0}}, "shares_within_0.3_eV_of_the_valence_band_top_percent": {"I 5p": 38, "Br 4p": 29, "H 1s": 26, "Sr 4d": 3, "the rest": 4}, "shares_within_0.3_eV_of_the_conduction_band_bottom_percent": {"Sr 4d": 78, "I 5p": 2, "the rest": 19}, "shares_of_the_highest_filled_state_percent": {"I 5p": 38, "Br 4p": 30, "H 1s": 29, "the rest": 3}, "shares_of_the_lowest_empty_state_percent": {"Sr 4d": 91, "the rest": 9}}, "structure": {"cell": {"a": 4.247, "c": 7.851}, "sites": [["Sr", "1a", 0, 0, 0], ["Sr", "1b", 0.5, 0.5, 0.3384], ["H", "2c", 0.5, 0, 0.1786], ["I", "1a", 0, 0, 0.5397], ["Br", "1b", 0.5, 0.5, 0.8645]], "relaxed_in": "r²SCAN+rVV10", "starting_structure": "a calculated one, made by putting other elements into a structure from the Materials Project or the Crystallography Open Database and relaxing it with the learned potential PET-OMat"}, "ground_state": {"method": "r²SCAN+rVV10", "program": "our DFT code", "energy_above_hull_meV_per_atom": 6, "magnetic_order": "none"}, "notes_on_the_results": {"notes": ["The remaining notes are on the crystal's structure and ground state.", "The crystal's strongest bonds, judged by their lengths, formed layers before its relaxation, and now form a three-dimensional network."]}, "run_times": {"this_property": ["Our DFT code, r²SCAN+rVV10 single point with density of states, 2 runs (6 atoms, 144 k-points, 1,183-point k-mesh for the density of states): 7 s each on 16 vCPUs (Intel Xeon).", "Of these, the runs added for the analysis of the shells (methods run: r²SCAN+rVV10) used 1.9 vCPU-minutes.", "Of these, the runs added for the analysis of the band edges (methods run: r²SCAN+rVV10) used 1.9 vCPU-minutes.", "A calculation may also rest on runs that weren't added for it."]}}